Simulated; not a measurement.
{"formula": "Tl2HBr3", "space_group": "C2/c", "property": "effective masses", "method": {"name": "r²SCAN+rVV10 without spin–orbit coupling or phonons, as the bare bands' conductivity masses, averaged over each edge's carriers at 300 K", "program": "The DFT code and BoltzTraP2 26.3.1", "known_error": "Without spin–orbit coupling, masses in compounds of Tl, Pb, Bi, Po or At can be far off, and in our tests on two lead chalcogenides were about four times the measured ones or more."}, "notes": ["A carrier's mass is the harmonic mean over directions.", "The distance to the next band is the least at one k-point, among the states within 0.1 eV of the edge.", "Spin–orbit coupling on its heavy atoms can change the masses markedly.", "Coordinates of k are in the reciprocal axes of the conventional cell.", "The remaining notes are on the crystal's structure and ground state.", "Without spin–orbit coupling, the gap in r²SCAN+rVV10 of a halide of Tl or Pb is typically about 10% too narrow.", "With spin–orbit coupling a gap in r²SCAN+rVV10 is usually too narrow, so it needn't be nearer the real one than the gap without."], "values": {"electron_mass_mₑ": 0.47, "electron_masses_by_direction_mₑ": {"at 5° from a": 0.32, "at 5° from the normal to the ab plane": 0.39, "along b": 1.3}, "electron_density_of_states_mass_mₑ": 0.56, "effective_density_of_conduction_states_at_300_K_per_cm3": 1e+19, "conduction_bottom_at": "zone-boundary point k = (1, 0, 0)", "distance_to_the_next_conduction_band_eV": 0.36, "hole_mass_mₑ": 0.59, "hole_masses_by_direction_mₑ": {"at 8° from the normal to the ab plane": 0.41, "along b": 0.63, "at 8° from a": 0.96}, "hole_density_of_states_mass_mₑ": 0.58, "effective_density_of_valence_states_at_300_K_per_cm3": 1.1e+19, "valence_top_at": "zone-boundary point k = (1, 0, 0)", "distance_to_the_next_valence_band_eV": 0.23}, "structure": {"cell": {"a": 10.662, "b": 8.275, "c": 8.771, "beta": 115.78}, "sites": [["Tl", "8f", 0.1578, 0.1918, 0.1458], ["H", "4e", 0, 0.4606, 0.25], ["Br", "4e", 0, 0.8998, 0.25], ["Br", "8f", 0.1417, 0.4437, 0.4399]], "relaxed_in": "r²SCAN+rVV10", "starting_structure": "a calculated one from the Alexandria database"}, "ground_state": {"method": "r²SCAN+rVV10", "program": "dft", "energy_above_hull_meV_per_atom": 32, "magnetic_order": "none"}, "run_times": {"this_property": ["r²SCAN+rVV10 single point with band energies, 6 runs (12 atoms, 32 k-points): from 5 s (bands at 234 k-points) to 18 s (bands at 320 k-points) on 16 vCPUs, summing to 60 s.", "BoltzTraP2, band interpolation and Boltzmann transport (12 atoms, 5 bands, 686 irreducible k-points): 16 s on 4 vCPUs (Intel Xeon).", "Together these used 17 vCPU-minutes."]}}